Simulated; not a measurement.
{"formula": "Mg2Au2Zn", "space_group": "P4/mbm", "property": "orbital make-up of the electronic states", "method": {"name": "r²SCAN, with Löwdin's projections of the states", "program": "our DFT code", "known_error": "In our tests on 61 crystals, our DFT code and VASP agreed within 0.05 eV on a centre and 1 point on a share nine times in ten, but another choice of orbitals often changes a share by 10 to 60% of itself, and typically moves a centre by 0.1 eV, or by 0.3 for an early metal's d and 0.7 for a metal's p."}, "notes": ["Our DFT code projects the states on free atoms' orbitals, made orthogonal by Löwdin's method, and our own script averages over energy, so counts and shares are approximate.", "A shell's centre is the mean energy of the middle 80% of its filled states, over all its element's atoms, and its marks are the means around their 10% and 90% points. Its count includes its share of the bonds, so a formally empty shell has one too.", "In our tests against measurement (in arXiv:1505.05245 and arXiv:2007.11150), r²SCAN put the d states of Zn and Cd 1.6 to 3.2 eV too high.", "Energies are from the Fermi level, and states are counted down to −12 eV, or −17 for Zn 3d. A shell may have gaps between its marks, so its centre is a mean and needn't be a level. Weight in a distant band can pull a mark far out, and the centre too.", "Densities of states are of both spins, and are converged to about 5%, except beside narrow peaks and in dips. Those at the Fermi level are averaged over about 0.1 eV, so beside a steep edge they take in its tail.", "These states are calculated without spin–orbit coupling, which would split Au 5d."], "caution": "Some of these results are doubtful; see the notes after them.", "structure": {"cell": {"a": 7.045, "c": 3.69}, "sites": [["Mg", "4g", 0.1561, 0.6561, 0], ["Au", "4h", 0.3534, 0.8534, 0.5], ["Zn", "2b", 0, 0, 0.5]], "relaxed_in": "r²SCAN", "starting_structure": "a calculated one from the Alexandria database"}, "values": {"filled_shells": {"Au 5d": {"electrons_per_atom": 9.8, "centre_eV": -5.17, "lower_mark_eV": -6.2, "upper_mark_eV": -4.1}, "Zn 3d": {"electrons_per_atom": 10.0, "centre_eV": -7.53, "lower_mark_eV": -7.7, "upper_mark_eV": -6.9}}, "states_at_the_fermi_level_per_eV_per_atom": 0.3, "mean_states_per_eV_per_atom_in_ranges_from_the_fermi_level": {"−1.5 to 0 eV": 0.29, "−0.3 to 0 eV": 0.31, "0 to 0.3 eV": 0.3, "0 to 1.5 eV": 0.28}, "shares_at_the_fermi_level_percent": {"Au 5d": 6, "the rest": 94}, "states_at_the_fermi_level_per_eV_per_atom_of_its_element": {"Au 5d": 0.042, "Zn 3d": 0.005}}, "ground_state": {"method": "r²SCAN", "program": "our DFT code", "energy_above_hull_meV_per_atom": 63, "magnetic_order": "none"}, "notes_on_the_results": {"notes": ["Within 1.5 eV of the Fermi level the density of states, per eV and atom and averaged over about 0.1 eV, is highest (0.31) at −0.15 eV. Within 1.5 eV of the Fermi level it is lowest (0.24) at +0.85 eV.", "The rest of the states lies in shells that aren't named, such as most elements' outer s, or in no orbital, as between the atoms. At the Fermi level it is so large that the named shells are a poor description. Most metals' empty p shells aren't projected on, so their neighbours' counts and shares take in part of that weight."]}, "run_times": {"this_property": ["Our DFT code, r²SCAN single point with density of states (10 atoms, 250 k-points, 1,800-point k-mesh for the density of states): 18 s on 16 vCPUs (Intel Xeon)."]}}